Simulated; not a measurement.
{"series": "Selective deposition: a molecule's loss from a layer of SiMe₃(NMe₂) [(dimethylamino)trimethylsilane] on each surface, by H₂ [hydrogen]", "what_changes": "the surface", "about": "These values are gathered from the members' own records, and the series may have further members that aren't given here. A pair of members is compared in the methods that have both. The methods disagree on it if two put it in opposite orders, each by more than any stated margin, and it's otherwise too close to tell if one is within that margin. Signs are counted likewise. A percentage is null where the mean size is within the margin. Agreement between methods doesn't show that they're right.", "quantities": [{"quantity": "the energy of the fastest reaction's top, from the reactants, in eV", "methods_and_checks": ["Each member is the first loss from one small, full layer, of a molecule from its better-held half (or of the nearest pairs, for a disulfide). A molecule's going back as it came is left out of the losses by heat. Which sorts were searched depends on what lies near those molecules, such as a proton of the face's, so a difference between members may be their packings' doing. A lower path, or another reaction altogether, may exist. Plane-wave PAW DFT on slabs in the DFT code. Learned potentials proposed the structures, r²SCAN+rVV10 converged them, and any other method is a single point on those. Energies have no zero-point terms. The fastest of the searched reactions is taken for each member, by transition-state theory at 250 °C and 10 Pa, so its sort can change along the series. No rate can exceed the gas's collisions with a site. A star marks what is bound to the surface, and an amorphous face is one small patch, whose sites may not be typical. A product can fall back until its by-product leaves, or until a further step uses it up, which is assumed to take a second. An H atom that splits off an arriving molecule on a metal is assumed not to return. This method's transition states missed our check against measurements: r²SCAN+rVV10 put 18 of 19, mostly of small molecules on silicon and metals, lower against the gas than experiments do, and was off by 0.38 eV on average (76% of their mean size, or 3.7 decades in a rate at 250 °C), and rev-vdW-DF2 by 0.30 eV (59%). A second check judged r²SCAN+rVV10's mean errors by pass marks that we fixed beforehand. Its measurements are mostly of small molecules, and its desorptions mostly of weakly bound ones, near 200 K. The 55 free-energy barriers to desorption from metals were 22% off, mostly too high, which passes, but is no better than guessing one value for all (rev-vdW-DF2 was 30% off, mostly too low, and misses). Without Au and Ag r²SCAN+rVV10's error is 32%, which would miss. The 31 on bare oxides and graphite were 18% off, which passes (rev-vdW-DF2 was 29% off, and misses). The 20 prefactors of desorption were 1.5 decades off, mostly too high, which only just passes, but is no better than guessing one value for all. The 16 free-energy barriers to a first reaction on metals were 26% off, mostly too low, which misses (rev-vdW-DF2 was 26% off, mostly too low, and misses). The 14 free-energy barriers to a layer's decomposition on metals were 51% off, mostly too high, which misses, and is no better than guessing one value for all (rev-vdW-DF2 was 50% off, and misses). The worst was four times too high, in a perfect layer that left its fragments no free site, and 3 more layers gave no value. The 10 chances that a precursor reacts at a collision were 4.2 decades off, too high in 8, which misses, and is no better than guessing one value for all (rev-vdW-DF2 was 4.0 decades off, too high in 8, and misses). About half of those references are our estimates from the dose that saturates a face, whereas the calculation is for its best site. The 12 chances that H₂ or CH₄ reacts at a collision with a metal were 1.6 decades off, too high in 12, which passes (rev-vdW-DF2 was 1.0 decades off, too high in 10, and passes). The 43 full layers' densities were 27% off, which misses. On metals the outcome was right for 42 of 43 molecules that react on heating, and 18 of 27 that leave whole, which misses. Another 5 of its slowest cases hadn't ended. No rate was checked for a precursor of Mo, Ru or Hf, on a native oxide, or for any precursor on a layer. These are calculated steps on ideal slabs, and no forecast of whether or where a film grows, even where the methods agree. A rule that we built on such steps called 22 of 50 published cases of selective deposition rightly (44%), where always saying “no selectivity” gets 25."], "members": [{"member": "Cu₂O(100) with 5.6 bridging OH per nm² (a model of copper's native oxide)", "note": "C₃H₉OSi* + H₂ → C₃H₁₀OSi + H*. A stretch of its way has no located saddle, and a higher one may lie there.", "r²SCAN+rVV10": 0.89, "rev-vdW-DF2": 0.87, "optB88-vdW": 0.91, "HSE06-D3(BJ)": 0.9}, {"member": "a disordered RuO₂ layer on Ru(0001), with 3.8 OH per nm² (a model of ruthenium's native oxide)", "note": "C₃H₉OSi* + H₂ → C₃H₁₀OSi + H*. Its top has no imaginary vibration among the atoms that were moved, so it's very flat, or needs more of the face to move. One of its bonds parts where no saddle was located, so its saddle is that of another stage. An estimate of a top's vibrations is raised by 0.07 eV at 500 K, which is the median excess of the calculated ones in like losses. In r²SCAN+rVV10 its products lie 0.63 eV above that top, which can matter more to its rate. The layer is crowded, in that its weakest molecule gains 0.6 eV less than a lone one in r²SCAN+rVV10. Any one molecule's loss can relieve that, so a fast loss may only thin the layer. ", "r²SCAN+rVV10": 0.23, "rev-vdW-DF2": 0.27}, {"member": "amorphous Al₂O₃ with 7.2 OH per nm²", "note": "C₃H₉OSi* + H₂ → C₃H₁₀OSi + H*.", "r²SCAN+rVV10": 1.91, "rev-vdW-DF2": 1.88, "optB88-vdW": 1.98, "HSE06-D3(BJ)": 1.87, "ωB97M-V": 2.05}, {"member": "amorphous HfO₂ with 6.7 OH per nm²", "note": "C₃H₉OSi* + H₂ → C₃H₁₀OSi + H*. In r²SCAN+rVV10 its products lie 0.49 eV above that top, which can matter more to its rate.", "r²SCAN+rVV10": 1.52, "rev-vdW-DF2": 1.53, "optB88-vdW": 1.58, "HSE06-D3(BJ)": 1.52, "ωB97M-V": 1.61}, {"member": "amorphous MoO₃ with 4.1 OH per nm² (a model of molybdenum's native oxide)", "note": "C₃H₉OSi* + H₂ → C₃H₁₀OSi + H*. A stretch of its way has no located saddle, and a higher one may lie there. D3's coefficients for Mo switch near these structures, by a step of about 0.17 eV for each such atom, so HSE06-D3(BJ)'s values are less sure. The layer is crowded, in that its weakest molecule gains 0.5 eV less than a lone one in r²SCAN+rVV10. Any one molecule's loss can relieve that, so a fast loss may only thin the layer.", "r²SCAN+rVV10": 1.31, "rev-vdW-DF2": 1.26, "optB88-vdW": 1.28, "HSE06-D3(BJ)": 1.04, "ωB97M-V": 1.42}, {"member": "amorphous SiO₂ with 4.1 OH per nm²", "note": "C₃H₉Si* + H₂ → C₃H₁₀Si + H*. The layer is crowded, in that its weakest molecule gains 0.4 eV less than a lone one in r²SCAN+rVV10. Any one molecule's loss can relieve that, so a fast loss may only thin the layer.", "r²SCAN+rVV10": 2.46, "rev-vdW-DF2": 2.38, "optB88-vdW": 2.44, "HSE06-D3(BJ)": 2.45, "ωB97M-V": 2.59}, {"member": "amorphous Ta₂O₅ with 4.7 OH per nm²", "note": "C₃H₉OSi* + H₂ → C₃H₁₀OSi + H*. In r²SCAN+rVV10 its products lie 0.67 eV above that top, which can matter more to its rate. The layer is crowded, in that its weakest molecule gains 0.4 eV less than a lone one in r²SCAN+rVV10. Any one molecule's loss can relieve that, so a fast loss may only thin the layer.", "r²SCAN+rVV10": 1.53, "rev-vdW-DF2": 1.55, "optB88-vdW": 1.62, "HSE06-D3(BJ)": 1.46, "ωB97M-V": 1.71}, {"member": "amorphous TiO₂ with 4.1 OH per nm²", "note": "C₃H₉OSi* + H₂ → C₃H₁₀OSi + H*. In r²SCAN+rVV10 its products lie 0.57 eV above that top, which can matter more to its rate.", "r²SCAN+rVV10": 1.61, "rev-vdW-DF2": 1.67, "optB88-vdW": 1.69, "HSE06-D3(BJ)": 1.63, "ωB97M-V": 1.69}, {"member": "amorphous WO₃ with 4.1 OH per nm² (a model of tungsten's native oxide)", "note": "C₃H₉Si* + H₂ → C₃H₁₀Si + H*. A stretch of its way has no located saddle, and a higher one may lie there. D3's coefficients for W switch near these structures, by a step of about 0.13 eV for each such atom, so HSE06-D3(BJ)'s values are less sure. The layer is crowded, in that its weakest molecule gains 0.7 eV less than a lone one in r²SCAN+rVV10. Any one molecule's loss can relieve that, so a fast loss may only thin the layer.", "r²SCAN+rVV10": 2.24, "rev-vdW-DF2": 2.15, "optB88-vdW": 2.18, "HSE06-D3(BJ)": 2.21, "ωB97M-V": 2.23}, {"member": "bare C54-TiSi₂(001)", "note": "C₅H₁₄NSi* + H₂ → SiMe₃(NMe₂) + H*. ", "r²SCAN+rVV10": 1.0, "rev-vdW-DF2": 0.94, "optB88-vdW": 0.99}, {"member": "bare Pt(111)", "note": "C₅H₁₄NSi* + H₂ → SiMe₃(NMe₂) + H*. In r²SCAN+rVV10 its products lie 0.53 eV above that top, which can matter more to its rate. Its cell is the wider one. The layer is crowded, in that its weakest molecule gains 0.4 eV less than a lone one in r²SCAN+rVV10. Any one molecule's loss can relieve that, so a fast loss may only thin the layer.", "r²SCAN+rVV10": 0.18, "rev-vdW-DF2": 0.26, "optB88-vdW": 0.37}, {"member": "bare Ru(0001)", "note": "C₅H₁₄NSi* + H₂ → SiMe₃(NMe₂) + H*. In r²SCAN+rVV10 its products lie 0.73 eV above that top, which can matter more to its rate. Its cell is the wider one. The face has rearranged under the bound molecule, in that 2 of its Ru–C and 1 of its Ru–H bonds parted. The binding includes that, and no barrier to it was searched for. The bound molecule has a bond far longer than in the gas (H–H, by 31%), so it's only loosely called whole. The layer is crowded, in that its weakest molecule gains 0.4 eV less than a lone one in r²SCAN+rVV10. Any one molecule's loss can relieve that, so a fast loss may only thin the layer. ", "r²SCAN+rVV10": -0.13, "rev-vdW-DF2": 0.01, "optB88-vdW": 0.06}, {"member": "bare W(110)", "note": "C₅H₁₄NSi* + H₂ → SiMe₃(NMe₂) + H*. Its saddle is very loose, or another motion's. In r²SCAN+rVV10 its products lie 0.26 eV above that top, which can matter more to its rate. Its cell is the wider one. The layer is crowded, in that its weakest molecule gains 0.3 eV less than a lone one in r²SCAN+rVV10. Any one molecule's loss can relieve that, so a fast loss may only thin the layer.", "rev-vdW-DF2": 0.26, "optB88-vdW": 0.22}, {"member": "bare cubic TaN(100), distorted", "note": "C₅H₁₄NSi* + H₂ → SiMe₃(NMe₂) + H*. In r²SCAN+rVV10 its products lie 0.60 eV above that top, which can matter more to its rate. The layer is crowded, in that its weakest molecule gains 0.5 eV less than a lone one in r²SCAN+rVV10. Any one molecule's loss can relieve that, so a fast loss may only thin the layer. Our TaN(100) has only three planes, which may be too few. ", "r²SCAN+rVV10": 0.41, "optB88-vdW": 0.55}, {"member": "hydroxylated monoclinic ZrO₂(-111), with 4.5 bridging OH per nm²", "note": "C₃H₉OSi* + H₂ → C₃H₁₀OSi + H*. In r²SCAN+rVV10 its products lie 0.99 eV above that top, which can matter more to its rate.", "r²SCAN+rVV10": 1.1, "rev-vdW-DF2": 1.14, "optB88-vdW": 1.19, "HSE06-D3(BJ)": 1.09, "ωB97M-V": 1.21}, {"member": "methylated amorphous SiO₂ (a model of SiOCH), with 2.8 Si–CH₃ and 1.4 OH per nm²", "note": "C₃H₉Si* + H₂ → C₃H₁₀Si + H*.", "r²SCAN+rVV10": 2.55, "rev-vdW-DF2": 2.48, "optB88-vdW": 2.53, "HSE06-D3(BJ)": 2.57, "ωB97M-V": 2.67}, {"member": "wurtzite CoO(0001) with 5.7 bridging OH per nm² (a model of cobalt's native oxide)", "note": "C₃H₉OSi* + H₂ → C₃H₁₀OSi + H*. In r²SCAN+rVV10 its products lie 0.96 eV above that top, which can matter more to its rate. On the cobalt oxide, rev-vdW-DF2 and optB88-vdW nearly close the slab's gap (to 0.1 and 0.2 eV, against 0.9 in r²SCAN+rVV10 and 2.6 in HSE06-D3(BJ)), so their values there deserve less trust. For two layers' loss by heat they put the products 0.4 to 1.1 eV (18 to 36%) below r²SCAN+rVV10's, where HSE06-D3(BJ) put them 0.3 eV above.", "r²SCAN+rVV10": 0.71, "rev-vdW-DF2": 0.55, "optB88-vdW": 0.63, "HSE06-D3(BJ)": 0.75}, {"member": "β-Si₃N₄(0001) with 6.0 OH and 6.0 NH per nm²", "note": "C₃H₉Si* + H₂ → C₃H₁₀Si + H*.", "r²SCAN+rVV10": 2.6, "rev-vdW-DF2": 2.52, "optB88-vdW": 2.59, "HSE06-D3(BJ)": 2.61, "ωB97M-V": 2.74}]}, {"quantity": "the fastest reaction's effective free-energy barrier G at 250 °C and 10 Pa, in eV, such that its rate for a site is (kT/h) exp(−G/kT)"}, {"quantity": "the fastest reaction's barrier from the bound molecule, in eV"}]}